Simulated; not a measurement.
{"formula": "CaGd2O4", "space_group": "Fd-3m", "property": "a calculation that gave no result", "of": {"calculation": "magnetocrystalline anisotropy", "settings": {"functional": "r2SCAN", "self-consistent": true}}, "method": {"name": "magnetocrystalline anisotropy, for the crystal as relaxed in r²SCAN", "program": "dft"}, "notes": ["The remaining notes are on the crystal's structure and ground state.", "The gap in r²SCAN is typically 20 to 30% too narrow, by our tests.", "r²SCAN can choose the wrong magnetic order, or give one to a crystal that really has none."], "structure": {"origin_choice": 2, "cell": {"a": 9.734}, "sites": [["Ca", "8a", 0.125, 0.125, 0.125], ["Gd", "16d", 0.5, 0.5, 0.5], ["O", "32e", 0.262, 0.262, 0.262]], "relaxed_in": "r²SCAN", "starting_structure": "a calculated one from the Materials Project"}, "ground_state": {"method": "r²SCAN", "program": "dft", "energy_above_hull_meV_per_atom": 78, "magnetic_order": "antiferromagnetic"}, "notes_on_the_results": {"notes": ["The anisotropy is not settled, since the spins' response to spin–orbit coupling comes out unstable. An unstable response may be the method's fault, or the calculated collinear order may be no minimum."]}, "run_times": {"this_calculation": ["r²SCAN single point with force-theorem magnetic anisotropy, stopped by an error, 3 runs (14 atoms, 4×4×4 k-mesh, spin-polarised): 26 to 47 s each on 16 vCPUs (AMD EPYC), summing to 1.8 min."]}}